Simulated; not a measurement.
{"fragment": "CH3C(CH2)NCCH2", "formula": "C5H7N", "face": "NiSi₂(111)", "about": "Part of a network of reactions for the thermal atomic layer deposition of NiSi2 on itself. The slab was cut from the crystal at rev-vdW-DF2's lattice (a = 5.437 Å), and is 10.9 Å thick, with its lowest 50% of atoms held and Si outermost. In rev-vdW-DF2 it had the lowest surface energy of 18 endings of 9 low-index faces that aren't polar, each in its smallest cell, at chemical potentials midway between those of the film's equilibria with its two neighbouring solids. In rev-vdW-DF2's tests of this slab with Cl, CO and an adatom, a finer k-mesh than the energies' moved an energy of adsorption by up to 0.02 eV (2.5%), a wider cell (where the site was the same) by 0.009 eV (1.1%), and more held layers by 0.01 eV (1.2%), where the percentages are of those energies' mean size.", "method": "Plane-wave PAW DFT. rev-vdW-DF2 made the structures and vibrations, from starts that learned potentials proposed, and r²SCAN+rVV10, optB88-vdW and RPBE are single points on those structures. optB88-vdW is close kin to rev-vdW-DF2, so their agreement shows little, and RPBE has no dispersion, so it binds large fragments too weakly. A star marks what is adsorbed. Each fragment is alone in its cell on a clean face, where a film that grows is crowded and rough. Energies are electronic, with no zero-point energy unless they say so. The slab is Ni36Si72, with its lowest 54 atoms held, in a cell of 1.15 nm² by 30 Å, with a dipole correction. Its k-mesh is 2×2 shifted for structures and 3×3 shifted for energies, which are extrapolated from a Gaussian smearing of 0.2 eV. Each energy had a search for lower electronic states. rev-vdW-DF2's also tested for a magnet, and the other methods have spin only where it found one. Free molecules and solids were relaxed in rev-vdW-DF2 too, in cells and meshes of their own, and each method has one cutoff for them and the slab. Atoms count as bonded within 1.22 times the sum of their covalent radii plus 0.1 Å, and hollows of different stacking aren't told apart. Wavenumbers are with the slab held still, so by the reduced mass the stretch of a bond to one of its atoms is too low, by up to about half where that atom is much the lighter.", "search": "The learned potential PET-MAD relaxed 112 starts, which were made by docking it at random sites. It then tried 96 changes to the lowest. Another learned potential relaxed 144 more starts. DFT relaxed 5 of the proposed structures.", "known_errors": ["Against 9 binding energies of H, O and small molecules on Ru, Rh and Ir, derived from measurements, the mean absolute error was 0.33 eV (29% of the mean size) in rev-vdW-DF2, 0.49 (43%) in r²SCAN+rVV10, 0.33 (29%) in optB88-vdW and 0.29 (25%) in RPBE. In rev-vdW-DF2, all of them were too strong. RPBE's error is mostly that of NH₃ and two alkanes, which it binds too weakly or not at all. In rev-vdW-DF2, 7 differences between them of over 0.2 eV (0.61 on average) were 25% off, and 100% had the right sign. So rev-vdW-DF2 missed our pass mark (0.2 eV and 25%, with differences under 50% off and 85% right in sign). Trends between faces are barely tested. No measured case had a halogen, a precursor or a large ligand, or was on Mo or a compound.", "A random 75 early fragments were searched again, about three times as hard and from another seed. In rev-vdW-DF2 that found a state over 0.1 eV lower (3% of a mean formation energy) in 6 of them, by at most 0.8 eV. The larger ones among them had had about 50 to 65 starts on PET-MAD, where later ones have 112."], "first_starts_that_became_something_else_on_PET-MAD": {"cyclo[C(CH3)CH2CH2CN]*": 1}, "adsorption_energy_eV": {"reaction": "CH3C(CH2)NCCH2(g) → CH3C(CH2)NCCH2*", "rev-vdW-DF2": -2.42, "r²SCAN+rVV10": -2.76, "optB88-vdW": -2.41, "RPBE": -1.18, "range": "1.58 eV, 72% of their mean size (0.35 eV without RPBE)", "signs": "agree"}, "formation_energy_eV": {"reaction": "5 CH4(g) + NH3(g) → CH3C(CH2)NCCH2* + 8 H2(g)", "rev-vdW-DF2": 5.07, "r²SCAN+rVV10": 5.61, "optB88-vdW": 4.97, "RPBE": 6.87, "range": "1.90 eV, 34% of their mean size (0.64 eV without RPBE)", "signs": "agree"}, "desorption": {"about": "Whole, by detailed balance with an ideal gas, assuming that every collision sticks with no barrier, on 15 sites a nm². It may react sooner. The adsorbate's atoms vibrate harmonically on a rigid slab, with imaginary modes and those under 50 cm⁻¹ raised to that, which understates the entropy of what is loosely bound.", "°C": [200, 300, 400], "rev-vdW-DF2_zero_point_change_on_adsorbing_eV": 0.06, "free_energy_of_adsorption_at_10_Pa_eV": {"rev-vdW-DF2": [-0.88, -0.56, -0.25], "r²SCAN+rVV10": [-1.22, -0.9, -0.59], "optB88-vdW": [-0.87, -0.55, -0.24], "RPBE": [0.36, 0.68, 0.99]}, "log10_rate_constant_per_s": {"rev-vdW-DF2": [-5.4, -1.0, 2.0], "r²SCAN+rVV10": [-9.0, -4.0, -0.5], "optB88-vdW": [-5.3, -0.9, 2.1], "RPBE": [7.8, 9.9, 11.3], "range": [16.8, 13.9, 11.8], "range_without_RPBE": [3.7, 3.1, 2.6]}}, "in_rev-vdW-DF2": {"bonded": "C to 1 Si (×2); C to 1 Ni and 1 Si", "bonds_to_the_slab_Å": {"C1–Si(s)": [1.96], "C4–Si(s)": [1.9], "C4–Ni(s)": [2.24], "C7–Si(s)": [1.92]}, "own_bonds_Å": {"C1–C4": 1.53, "C4–N5": 1.38, "N5–C6": 1.29, "C6–C7": 1.49, "C6–C10": 1.5}, "bader_charge_e": -1.77, "bader_charges_e": {"C1": -0.57, "C4": -0.3, "N5": -1.18, "C6": 0.67, "C7": -0.61, "C10": 0.02}, "work_function_eV": {"clean": 4.74, "with_it": 4.22}, "d_band_centre_of_the_bonded_atoms_when_clean_eV": -2.67, "largest_move_of_a_slab_atom_Å": 0.14, "wavenumbers_cm-1": "76 101 133 164 199 216 252 327 381 430 483 545 599 632 668 720 795 923 948 995 1035 1068 1071 1095 1190 1232 1348 1368 1384 1416 1421 1608 2897 2924 2936 2972 2981 3004 3050", "poses_and_their_eV_above_it_on_the_structures_mesh": [["C to 1 Si (×2); C to 1 Ni and 1 Si", 0.0], ["C to 1 Si; C to 1 Ni and 1 Si; N to 1 Si", 0.07], ["C to 1 Si (×2); C to 1 Ni and 1 Si; N to 1 Si", 0.1], ["C to 1 Si; C to 1 Ni and 1 Si; N to 1 Si", 0.14], ["C to 1 Si (×2)", 0.17]], "structure_Å": "C1 0.00 0.00 1.70; H2 -0.98 0.40 2.00; H3 0.69 0.14 2.54; C4 -0.06 -1.48 1.30; N5 0.39 -2.39 2.23; C6 1.60 -2.71 2.54; C7 2.78 -2.10 1.86; H8 2.83 -1.01 2.03; H9 3.72 -2.54 2.20; C10 1.83 -3.79 3.54; H11 0.88 -4.16 3.94; H12 2.47 -3.42 4.36; H13 2.38 -4.62 3.06; Si(s) 0.56 0.96 0.08; Ni(s) 0.72 -1.27 -0.80; Si(s) -1.29 -2.22 0.05; Si(s) 2.65 -2.29 -0.04"}, "run_times": ["a search for a fragment's poses with the learned potential PET-MAD (121 atoms): 1,084 s on 16 vCPUs (AMD EPYC).", "relaxations with a learned potential, and not DFT (121 atoms): 20 s on one shared H100.", "rev-vdW-DF2 relaxation of a slab, 6 runs (108 to 121 atoms): 33 to 429 s each on 16 vCPUs (AMD EPYC, Intel Xeon).", "rev-vdW-DF2 single point on a slab, with a search for lower electronic states, 4 runs (108 to 121 atoms): 26 to 475 s each on 16 vCPUs (AMD EPYC, Intel Xeon).", "r²SCAN+rVV10 single point on a slab, with a search for lower electronic states, 2 runs (108 to 121 atoms): 154 to 311 s each on 16 vCPUs (AMD EPYC, Intel Xeon).", "optB88-vdW single point on a slab, with a search for lower electronic states, 2 runs (108 to 121 atoms): 47 to 254 s each on 16 vCPUs (AMD EPYC, Intel Xeon).", "RPBE single point on a slab, with a search for lower electronic states, 2 runs (108 to 121 atoms): 34 to 63 s each on 16 vCPUs (AMD EPYC).", "rev-vdW-DF2 force constants of an adsorbate by finite differences in the DFT code, 3 runs (121 atoms): 1,234 to 1,761 s each on 16 vCPUs (Intel Xeon)."]}